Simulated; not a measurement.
{"formula": "CaSnP4O12", "space_group": "C2/c", "property": "vacancy", "of": {"defect": "O vacancy", "charge": 0}, "method": {"name": "r²SCAN supercell, relaxed in a fixed cell", "program": "dft", "known_error": "In 25 pure metals the vacancy's energy was 0.3 eV from the measured one on average and up to 1.1 eV off, and O's in twelve oxides 0.8 eV and up to 1.9; no alloy or metallic compound was checked, and of magnetic compounds only two oxides, whose O vacancies were 0.3 and 0.9 eV too high."}, "notes": ["Only the neutral defect was calculated, though in a crystal with a gap a charged one may cost less.", "An element's sites are numbered in the order in which the structure lists them.", "The values leave out spin–orbit coupling.", "The remaining notes are on the crystal's structure and ground state.", "The gap in r²SCAN is typically 20 to 30% too narrow, by our tests.", "With spin–orbit coupling a gap in r²SCAN is usually too narrow, so it needn't be nearer the real one than the gap without."], "caution": "The crystal's structure or ground state is in some doubt; see the notes after the results.", "values": {"formation_energy_with_its_atom_put_in_its_element_eV": null, "element_as": null, "change_of_net_moment_muB": null}, "structure": {"cell": {"a": 12.966, "b": 8.77, "c": 11.066, "beta": 120.53}, "sites": [["Ca", "4e", 0, 0.5278, 0.25], ["Sn", "4c", 0.25, 0.25, 0], ["P", "8f", 0.005, 0.231, 0.4781], ["P", "8f", 0.184, 0.0058, 0.6799], ["O", "8f", 0.0322, 0.2687, 0.9165], ["O", "8f", 0.0429, 0.3562, 0.4205], ["O", "8f", 0.1021, 0.1424, 0.1523], ["O", "8f", 0.1069, 0.1029, 0.5395], ["O", "8f", 0.2065, 0.4555, 0.8232], ["O", "8f", 0.1995, 0.0849, 0.8058]], "relaxed_in": "r²SCAN", "starting_structure": "a calculated one from the Materials Project"}, "ground_state": {"method": "r²SCAN", "program": "dft", "energy_above_hull_meV_per_atom": 56, "magnetic_order": "none"}, "notes_on_the_results": {"notes": ["Its energy isn't settled. It moves atoms over 5.1 Å away by up to 0.6 Å, so the whole supercell is changing its structure. The crystal itself has a lower form, into which the defect lets it relax. With the atom put back, the supercell of 108 atoms relaxes to 6 meV per atom under the crystal, or 0.69 eV in all. There O has moved furthest, by 0.50 Å, and to within 0.1 Å the space group is C2. In a supercell of 108 atoms that repeats every 11.1 Å, the calculation gave 3.73 eV for the vacancy on O6, against O₂ molecules. The vacancy is set against the supercell relaxed without it, which lies 0.69 eV under the undistorted crystal. A lone vacancy's energy in this crystal may be very different, so nothing here counts as a value. A learned potential (PET-OMat) finds the crystal itself ready to distort, as DFT does, so DFT started from the undistorted crystal. Other minima weren't looked for, and one may be lower.", "The remaining notes are on the crystal's structure and ground state.", "The crystal's relaxation moved far from the starting structure."]}, "run_times": {"this_property": ["The learned potential PET-OMat, relaxations of a supercell with a vacancy (107 atoms, 6 defect positions): 4.4 min on 16 vCPUs (AMD EPYC).", "r²SCAN relaxation in a fixed cell, 7 runs (4 k-points): from 3.0 min (108 atoms, 8 steps) to 16 min (107 atoms, 25 steps) on 16 vCPUs, summing to 66 min.", "r²SCAN single point, 15 runs: from 7 s (36 atoms, 36 k-points) to 4.0 min (107 atoms, 4 k-points, spin-polarised) on 16 vCPUs, summing to 23 min.", "r²SCAN single point (36 atoms, 12 k-points): 14 s on 4 vCPUs (AMD EPYC).", "Together these used 25 vCPU-hours.", "Its runs, timed or not, include those on the perfect crystal, but not any shared ones behind its element's energy."]}}